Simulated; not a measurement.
{"formula": "RuRh4Pt7", "space_group": "P-3m1", "property": "relaxed structure and formation energy", "method": {"name": "r²SCAN", "program": "dft", "known_error": "On alloys and other crystals with few anions or none in our tests, it missed measured formation enthalpies by 0.05 eV per atom and volumes by 1.5% on average. Its competing phases and elements may have used any of our builds. Put on one zero, their energies agreed within 0.13 meV per atom in nine of ten, but about one magnetic run in fifty ended in another state."}, "notes": ["A learned potential took the relaxation's first steps, and DFT finished it. No distortion of lower symmetry was looked for, except any that an order of spins or orbitals brings, so the crystal may be unstable against one.", "The values with spin–orbit coupling rest on a further run, with no atom moved and the spins started along c. All the others leave it out.", "The hull is built from a list of measured and predicted phases of these elements, in the same method. Most of those were relaxed by a learned potential and then loosely by DFT, which in a few left the potential's cell as it was.", "In our tests the cohesive energies of 22 transition metals missed by 0.4 eV per atom on average, and a compound carries its elements' errors in proportion.", "The states at the Fermi level are averaged over about 0.1 eV.", "A label such as Rh1 counts that element's sites, in the structure's order.", "The formation energy is relative to hcp Ru, fcc Rh and fcc Pt.", "Our list of phases has no other structure of this formula, so none was compared.", "The magnetic orders were compared without spin–orbit coupling, which is strong on Rh, and can change which is lowest."], "caution": "Some of these results are doubtful; see the notes after them.", "values": {"formation_energy_eV_per_atom": 0.008, "energy_above_hull_meV_per_atom": 40, "cohesive_energy_eV_per_atom": 5.64, "band_gap_eV": 0.0, "states_at_fermi_level_per_eV_per_atom": 1.51, "unenhanced_sommerfeld_coefficient_mJ_per_K2_per_mol_of_atoms": 3.56, "density_g_per_cm3": 17.76, "volume_Å3_per_atom": 14.64, "magnetic_order": "antiferromagnetic", "kind_of_order_is_decided_in_this_method": false, "net_moment_μB_per_formula_unit": 0.0, "formation_energy_with_spin_orbit_eV_per_atom": 0.007, "band_gap_with_spin_orbit_eV": 0.0, "states_at_fermi_level_with_spin_orbit_per_eV_per_atom": 1.45, "dimensions_of_bonding": 3, "is_polar": false, "nearest_neighbours_Å": {"Ru–Pt": 2.7, "Rh–Pt": 2.73}, "neighbours": {"Ru": "6 Pt at 2.70 Å and 6 Ru at 2.75 Å [cuboctahedron]", "Rh1 and Rh2": "6 Pt at 2.73 to 2.75 Å and 6 Rh at 2.75 Å [cuboctahedron]", "Pt1": "6 Rh at 2.73 Å and 6 Pt at 2.75 Å [cuboctahedron]", "Pt2 and Pt3": "3 Rh at 2.73 to 2.74 Å and 9 Pt at 2.75 to 2.83 Å [cuboctahedron]", "Pt4": "3 Ru at 2.70 Å, 3 Rh at 2.75 Å and 6 Pt at 2.75 Å [cuboctahedron]"}, "lowest_mixture_of_other_formulas": [{"formula": "RhPt2", "space_group": "Immm", "share_of_atoms": 0.333, "formation_energy_eV_per_atom": -0.028, "structure_is_from": "Alexandria"}, {"formula": "RhPt3", "space_group": "I4/mmm", "share_of_atoms": 0.333, "formation_energy_eV_per_atom": -0.025, "structure_is_from": "the Materials Project"}, {"formula": "Ru3Rh5Pt4", "space_group": "Pmm2", "share_of_atoms": 0.333, "formation_energy_eV_per_atom": -0.043, "structure_is_from": "our own calculations"}], "energy_above_that_mixture_meV_per_atom": 40}, "structure": {"cell": {"a": 2.747, "c": 26.877}, "sites": [["Ru", "1a", 0, 0, 0], ["Rh", "2d", "1/3", "2/3", 0.1648], ["Rh", "2d", "1/3", "2/3", 0.4174], ["Pt", "1b", 0, 0, 0.5], ["Pt", "2c", 0, 0, 0.2478], ["Pt", "2d", "1/3", "2/3", 0.6652], ["Pt", "2d", "1/3", "2/3", 0.9186]], "relaxed_in": "r²SCAN", "before_relaxation": {"source": "a calculated one from the Alexandria database", "space_group": "P-3m1", "cell": {"a": 2.774, "c": 27.066}, "sites": [["Ru", "1a", 0, 0, 0], ["Rh", "2d", "1/3", "2/3", 0.165], ["Rh", "2d", "1/3", "2/3", 0.4174], ["Pt", "1b", 0, 0, 0.5], ["Pt", "2c", 0, 0, 0.248], ["Pt", "2d", "1/3", "2/3", 0.6654], ["Pt", "2d", "1/3", "2/3", 0.9186]]}}, "notes_on_the_results": {"notes": ["The magnetic order is undecided, since the lowest states are too close to rank with confidence. DFT often gives a metal weak moments that the real one lacks, so this one's may not be real."]}, "run_times": {"relaxation_and_ground_state": ["The learned potential PET-MAD, first guess at the structure, which DFT may not use (12 atoms): 12 s on 4 vCPUs (AMD EPYC).", "r²SCAN single point, 2 runs (12 atoms): 13 s (392 k-points, light settings) and 28 s (64 k-points, spin-polarised) on 4 vCPUs.", "r²SCAN single point, 94 runs (spin-polarised): from 7 s to 95 s (both of those: 12 atoms, 392 k-points, light settings) on 16 vCPUs, summing to 32 min.", "r²SCAN relaxation, 11 runs (spin-polarised): from 29 s (12 atoms, 392 k-points, 4 steps) to 2.9 min (24 atoms, 324 k-points, 10 steps) on 16 vCPUs, summing to 12 min.", "r²SCAN single point (24 atoms, 196 k-points, spin-polarised, light settings): 2.0 min on 16 vCPUs (AMD EPYC).", "r²SCAN single point with band energies (12 atoms, 648 k-points, bands at 122 k-points, spin-polarised): 84 s on 16 vCPUs (Intel Xeon).", "r²SCAN single point with density of states, 2 runs (12 atoms, 144 k-points, 1,152-point k-mesh for the density of states, spin-polarised): 27 to 28 s each on 16 vCPUs (AMD EPYC).", "r²SCAN+SOC single point with density of states (12 atoms, 144 k-points, 1,152-point k-mesh for the density of states): 88 s on 16 vCPUs (AMD EPYC).", "Together these used 14 vCPU-hours."]}}